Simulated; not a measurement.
{"formula": "Au4In2Ga", "space_group": "Cmcm", "property": "Bader charges", "method": {"name": "r²SCAN, with Bader's analysis of the density", "program": "our DFT code", "known_error": "In our tests on over 100 crystals, our DFT code's and VASP's mean charges of an element differed by 0.01 e in the median, and by about 0.3 e at most, in perchlorates, where our DFT code's match a calculation with all the electrons."}, "notes": ["Sites are numbered by element in the order of the structure's list, and are given only where an element's atoms differ by 0.05 e or more.", "A Bader charge is not an oxidation state: in a salt it's usually smaller, and in an alloy it also counts how the atoms share the space.", "Our own script averages the atoms' charges, and gives any maximum of the density on a bond between two like atoms of a non-metal or metalloid to those atoms.", "Electrons between the atoms, as in an electride, count as an atom's unless the density has a maximum there.", "The values leave out spin–orbit coupling."], "values": {"mean_charges_e": {"Au": -0.53, "In": 0.75, "Ga": 0.61}, "charges_of_unlike_sites_e": {"Au1": -0.42, "Au2": -0.64}, "mean_basin_volumes_Å3": {"Au": 23.9, "In": 19.8, "Ga": 20.0}}, "structure": {"cell": {"a": 16.993, "b": 6.748, "c": 5.42}, "sites": [["Au", "8e", 0.0836, 0, 0], ["Au", "8g", 0.1482, 0.3595, 0.25], ["In", "8g", 0.1934, 0.751, 0.25], ["Ga", "4c", 0, 0.2844, 0.25]], "relaxed_in": "r²SCAN", "starting_structure": "a calculated one from the Alexandria database"}, "ground_state": {"method": "r²SCAN", "program": "our DFT code", "energy_above_hull_meV_per_atom": 100, "magnetic_order": "none"}, "notes_on_the_results": {"notes": ["The remaining notes are on the crystal's structure and ground state.", "The crystal's relaxation began in space group P2_1/m with 14 atoms in the primitive cell, and ended within 0.03 Å of the higher symmetry of space group Cmcm."]}, "run_times": {"this_property": ["Our DFT code, r²SCAN single point with Bader charges (14 atoms, 300 k-points): 41 s on 16 vCPUs (Intel Xeon)."]}}